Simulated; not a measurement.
{"formula": "V10Mn", "space_group": "C2/m", "property": "electric field gradients and quadrupole couplings", "method": {"name": "r²SCAN", "program": "dft", "known_error": "In our tests on 74 crystals, none a known magnet or with a U, 83 quadrupole couplings lay typically 10% from the measured ones, but small ones can be far off, and in four salts with nearly degenerate d orbitals Fe's Mössbauer splittings were mostly 1.6 to 3 times too large."}, "notes": ["The gradients are for atoms at rest. Vzz is the tensor's principal value of largest size. A coupling is the size of eQVzz/h, for the isotope's tabulated quadrupole moment Q (Stone, IAEA, INDC(NDS)-0833, 2021). A site's number counts its element's sites in the structure's order.", "The gradients are those of the magnetic state, whose order, uneven filling of the orbitals or slight distortion can give a site a gradient or an asymmetry that the structure's symmetry forbids. Where it makes a site's atoms differ, the largest is given. An NQR line leaves out the hyperfine field of that order, which would split it.", "The remaining notes are on the crystal's structure and ground state.", "r²SCAN can give a metal moments that are too large, or that the real one lacks, and can choose the wrong order."], "caution": "Some of these results are doubtful; see the notes after them.", "values": {"sites": {"V1": {"Vzz_1e21_V_per_m2": -1.02, "asymmetry": 0.49, "Vzz_axis": "at 51° to its shortest bond (to V)", "isotope": "51V", "quadrupole_coupling_size_MHz": 1.28, "highest_NQR_line_MHz": 0.268}, "V2": {"Vzz_1e21_V_per_m2": -0.7, "asymmetry": 0.05, "Vzz_axis": "at 84° to its shortest bond (to Mn)", "isotope": "51V", "quadrupole_coupling_size_MHz": 0.88, "highest_NQR_line_MHz": 0.189}, "V3": {"Vzz_1e21_V_per_m2": -0.61, "asymmetry": 0.68, "Vzz_axis": "towards a neighbouring V", "isotope": "51V", "quadrupole_coupling_size_MHz": 0.769, "highest_NQR_line_MHz": 0.157}, "V4": {"Vzz_1e21_V_per_m2": -1.09, "asymmetry": 0.49, "Vzz_axis": "along c", "isotope": "51V", "quadrupole_coupling_size_MHz": 1.38, "highest_NQR_line_MHz": 0.288}, "V5": {"Vzz_1e21_V_per_m2": 0.61, "asymmetry": 0.95, "Vzz_axis": "at 17° to its shortest bond (to V)", "isotope": "51V", "quadrupole_coupling_size_MHz": 0.769, "highest_NQR_line_MHz": 0.149}, "Mn": {"Vzz_1e21_V_per_m2": -0.7, "asymmetry": 0.62, "isotope": "55Mn", "quadrupole_coupling_size_MHz": 5.61, "highest_NQR_line_MHz": 1.58}}}, "structure": {"cell": {"a": 13.864, "b": 4.174, "c": 5.014, "beta": 88.5}, "sites": [["V", "4i", 0.0909, 0, 0.4536], ["V", "4i", 0.1815, 0, 0.913], ["V", "4i", 0.2724, 0, 0.3633], ["V", "4i", 0.3634, 0, 0.8137], ["V", "4i", 0.4554, 0, 0.2712], ["Mn", "2a", 0, 0, 0]], "relaxed_in": "r²SCAN", "starting_structure": "a guess, made by putting other elements into another crystal's structure, and relaxing or resizing it with learned potentials"}, "ground_state": {"method": "r²SCAN", "program": "dft", "energy_above_hull_meV_per_atom": 9, "magnetic_order": "antiferromagnetic"}, "notes_on_the_results": {"notes": ["At V3, a coarser mesh of k-points changes the gradient by 5%.", "At V5, a coarser mesh of k-points changes the gradient by 7%.", "By Löwdin's projections, V1's d orbitals hold 4.05 electrons, and dxy + dx²−y² − (dxz + dyz)/2 − dz² is +0.06, with z along the axis of Vzz; V2's d orbitals hold 4.02 electrons, and dxy + dx²−y² − (dxz + dyz)/2 − dz² is +0.01, with z along the axis of Vzz; V4's d orbitals hold 4.06 electrons, and dxy + dx²−y² − (dxz + dyz)/2 − dz² is +0.02, with z along the axis of Vzz. These counts move charge from anions to cations, so they compare only between sites with like neighbours, and to about 0.03 electron. A positive imbalance makes Vzz more positive, but uneven p orbitals, which aren't counted, often outweigh it.", "At Mn, a coarser mesh of k-points may change the gradient by up to a quarter, or by 0.04 × 10²¹ V/m² where it is small.", "Where the asymmetry is near 1, Vzz's sign and axis say little."]}, "run_times": {"this_property": ["r²SCAN single point with electric field gradients, 2 runs (22 atoms, spin-polarised): 2.0 min (288 k-points) and 4.0 min (660 k-points) on 16 vCPUs (AMD EPYC).", "r²SCAN single point (22 atoms, 336 k-points, spin-polarised): 2.8 min on 16 vCPUs (AMD EPYC).", "Together these used 2.3 vCPU-hours."]}}